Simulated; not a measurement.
{"formula": "SnP4O12", "space_group": "C2/c", "property": "electric field gradients and quadrupole couplings", "method": {"name": "r²SCAN", "program": "dft", "known_error": "In our tests on 74 crystals, 83 quadrupole couplings of various elements lay typically 10% from the measured ones, and within 25% four times in five, though small ones can be far off."}, "notes": ["The gradients are for atoms at rest. Vzz is the tensor's principal value of largest size. A coupling is the size of eQVzz/h, for the isotope's tabulated quadrupole moment Q (Stone, IAEA, INDC(NDS)-0833, 2021). A site's number counts its element's sites in the structure's order.", "Spin–orbit coupling is left out, which can move the gradients at and beside Sn. In our tests it moved some heavy elements' by next to nothing, and Bi's in Bi₂Se₃ by over half.", "The remaining notes are on the crystal's structure and ground state.", "The gap in r²SCAN is typically 20 to 30% too narrow, by our tests."], "caution": "Some of these results are doubtful; see the notes after them.", "values": {"sites": {"Sn": {"Vzz_1e21_V_per_m2": -7.65, "asymmetry": 0.06}, "P1": {"Vzz_1e21_V_per_m2": -3.9, "asymmetry": 0.88}, "P2": {"Vzz_1e21_V_per_m2": -8.04, "asymmetry": 0.61}, "O1": {"Vzz_1e21_V_per_m2": 11.7, "asymmetry": 0.37, "Vzz_axis": "at 15° to its shortest bond (to P)", "isotope": "17O", "quadrupole_coupling_size_MHz": 7.22, "highest_NQR_line_MHz": 2.11}, "O2": {"Vzz_1e21_V_per_m2": 12.6, "asymmetry": 0.07, "Vzz_axis": "towards a neighbouring P", "isotope": "17O", "quadrupole_coupling_size_MHz": 7.77, "highest_NQR_line_MHz": 2.33}, "O3": {"Vzz_1e21_V_per_m2": 14.5, "asymmetry": 0.34, "Vzz_axis": "at 19° to its shortest bond (to P)", "isotope": "17O", "quadrupole_coupling_size_MHz": 8.99, "highest_NQR_line_MHz": 2.64}, "O4": {"Vzz_1e21_V_per_m2": 13.9, "asymmetry": 0.29, "Vzz_axis": "at 22° to its shortest bond (to P)", "isotope": "17O", "quadrupole_coupling_size_MHz": 8.58, "highest_NQR_line_MHz": 2.53}, "O5": {"Vzz_1e21_V_per_m2": 12.2, "asymmetry": 0.22, "Vzz_axis": "at 18° to its shortest bond (to P)", "isotope": "17O", "quadrupole_coupling_size_MHz": 7.52, "highest_NQR_line_MHz": 2.24}, "O6": {"Vzz_1e21_V_per_m2": 6.92, "asymmetry": 0.1, "Vzz_axis": "towards a neighbouring P", "isotope": "17O", "quadrupole_coupling_size_MHz": 4.28, "highest_NQR_line_MHz": 1.28}}}, "structure": {"cell": {"a": 12.106, "b": 8.291, "c": 10.261, "beta": 121.09}, "sites": [["Sn", "4e", 0, 0.055, 0.25], ["P", "8f", 0.002, 0.2635, 0.9736], ["P", "8f", 0.206, 0.4884, 0.1841], ["O", "8f", 0.0229, 0.2315, 0.3999], ["O", "8f", 0.0277, 0.1214, 0.904], ["O", "8f", 0.1086, 0.3655, 0.657], ["O", "8f", 0.1225, 0.3794, 0.0336], ["O", "8f", 0.1914, 0.0582, 0.3416], ["O", "8f", 0.2412, 0.408, 0.3263]], "relaxed_in": "r²SCAN", "starting_structure": "a calculated one from the Alexandria database"}, "ground_state": {"method": "r²SCAN", "program": "dft", "energy_above_hull_meV_per_atom": 20, "magnetic_order": "none"}, "notes_on_the_results": {"notes": ["By Löwdin's projections, O2's p orbital along the axis of Vzz holds 1.51 electrons, and the two across it 1.81 each on average; O3's p orbital along the axis of Vzz holds 1.47 electrons, and the two across it 1.81 each on average; O4's p orbital along the axis of Vzz holds 1.47 electrons, and the two across it 1.81 each on average. These counts move charge from anions to cations, so they compare only between sites with like neighbours, and to about 0.03 electron. In our tests such counts followed large changes of a gradient, but not always those of about 10%.", "Where the asymmetry is near 1, Vzz's sign and axis say little.", "The remaining notes are on the crystal's structure and ground state.", "Only estimates put some other structures of this formula higher, so one may still be lower. They rest partly on a stored DFT result in the DFT code's r²SCAN+rVV10, shifted by a fit to the scale of the DFT code's r²SCAN, and partly on structures that a learned potential relaxed, and DFT didn't."]}, "run_times": {"this_property": ["r²SCAN single point with electric field gradients (34 atoms, 100 k-points): 13 s on 16 vCPUs (AMD EPYC).", "r²SCAN single point (34 atoms, 100 k-points): 30 s on 16 vCPUs (Intel Xeon).", "Together these used 11 vCPU-minutes."]}}